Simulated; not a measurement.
{"formula": "Na2Te2O5", "space_group": "C2/c", "property": "band gap under pressure", "method": {"name": "r²SCAN, from cells of slightly less and more volume with the shape and atoms relaxed, at 0 K", "program": "dft", "known_error": "In our tests of r²SCAN on nine mostly stiff crystals without moments, the gap's dE/d ln V was on average 1.0 eV from the measured one and its dE/dP 7 meV per GPa, though a soft crystal's error per GPa can be many times that."}, "notes": ["The slopes leave out spin–orbit coupling, which can change them.", "The remaining notes are on the crystal's structure and ground state.", "The gap in r²SCAN is typically 20 to 30% too narrow, by our tests."], "structure": {"cell": {"a": 23.513, "b": 4.894, "c": 9.741, "beta": 102.63}, "sites": [["Na", "8f", 0.0511, 0.0174, 0.4111], ["Na", "8f", 0.1709, 0.0068, 0.706], ["Te", "8f", 0.06, 0.4954, 0.1779], ["Te", "8f", 0.1896, 0.4114, 0.4537], ["O", "8f", 0.046, 0.47, 0.861], ["O", "8f", 0.0523, 0.1194, 0.1549], ["O", "8f", 0.1459, 0.4958, 0.248], ["O", "8f", 0.1475, 0.0989, 0.4621], ["O", "8f", 0.2469, 0.252, 0.3654]], "relaxed_in": "r²SCAN", "starting_structure": "a measured one from the Crystallography Open Database"}, "values": {"gap_slope_with_pressure_meV_per_GPa": -63.2, "gap_slope_with_log_volume_eV": 2.07, "least_direct_gap_slope_with_log_volume_eV": 2.2, "hydrostatic_bulk_modulus_GPa": 32.8}, "ground_state": {"method": "r²SCAN", "program": "dft", "energy_above_hull_meV_per_atom": 0, "band_gap_eV": 3.37, "band_gap_with_spin_orbit_eV": 3.33, "magnetic_order": "none"}, "notes_on_the_results": {"notes": ["With 2% less and more volume (steps of 0.02 in ln V), and the shape and atoms relaxed, the pressure changes by +0.70 and −0.61 GPa, which is a bulk modulus of 32.8 GPa. Each 1% of volume changes a by 0.20%, b by 0.34% and c by 0.49%, and the angles too.", "The r²SCAN gap changes by −42 meV when squeezed and by +41 meV when stretched, so dE/d ln V is 2.07 eV and dE/dP is −63.2 meV per GPa.", "The least direct gap changes by −45 meV when squeezed and by +43 meV when stretched, so its dE/d ln V is 2.20 eV and its dE/dP is −67.0 meV per GPa."]}, "run_times": {"this_property": ["r²SCAN relaxation in a fixed cell, 7 runs (36 atoms, 80 k-points): from 68 s (5 steps) to 2.8 min (7 steps) on 16 vCPUs (Intel Xeon), summing to 11 min.", "r²SCAN single point with band energies, 3 runs (36 atoms, 25 k-points, bands at 27 k-points): 13 to 24 s each on 16 vCPUs (Intel Xeon), summing to 53 s.", "Together these used 3.3 vCPU-hours."]}}